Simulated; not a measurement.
{"formula": "Ni3Sn(PO4)4", "space_group": "Pm", "property": "surface energy and band edges", "of": {"face": "(0 0 1)", "terminations": ["O, with P at 1.49 Å, O at 1.69 Å, 2 O at 2.18 Å, Ni at 2.74 Å, Ni at 3.20 Å, 2 O at 3.76 Å, O at 4.28 Å, P at 4.42 Å, O at 4.68 Å, O at 5.93 Å, P at 6.17 Å, O at 6.46 Å, 2 O at 6.89 Å and Sn at 7.55 Å beneath it as cut", "O, with P at 1.49 Å, O at 1.77 Å, 2 O at 2.23 Å and Ni at 2.89 Å beneath it as cut"]}, "method": {"name": "r²SCAN on a slab, with HSE06 for the band edges that are marked so", "program": "dft", "known_error": "Magnets with a gap are untested, and on ten faces of other crystals ionisation energies were on average 0.8 eV too low in r²SCAN and 0.4 eV off in HSE06, and up to 1.7 and 1.1 too low."}, "notes": ["The slab was started in the crystal's magnetic order, and no other was tried at the face.", "The moments are sizes, for each element's outermost atoms, however deep those lie. Each is within a sphere whose radius is about 0.4 of its atom's shortest bond, so a change in that bond at the face changes the value by that alone.", "The cut isn't flat, but goes round some atoms.", "The cut breaks 7.4 Ni–O (1.88 to 1.93 Å) bonds per nm², for the two new faces together.", "The slab's two sides differ, so its energy and stress are their means, and any pair of numbers is in the order of the terminations.", "The slab's atoms weren't shaken in DFT, so any distortion that orders the orbitals at the face may have been missed. In our tests with a U on six faces whose ions have a choice of orbitals, shaking lowered two surface energies, by 12 and 23%.", "The slab is bare and stoichiometric. A learned potential (PET-OMat) chose its cut and starting positions, from which r²SCAN relaxed it, with its middle held. A reconstruction may have been missed.", "The values leave out spin–orbit coupling.", "The remaining notes are on the crystal's structure and ground state.", "r²SCAN can choose the wrong magnetic order, or give one to a crystal that really has none."], "caution": "Some of these results are doubtful; see the notes after them.", "structure": {"cell": {"a": 4.738, "b": 5.725, "c": 9.668, "beta": 90.48}, "sites": [["Ni", "1a", 0, 0, 0], ["Ni", "1a", 0.367, 0, 0.5003], ["Ni", "1b", 0.5069, 0.5, 0.9523], ["Sn", "1b", 0.8703, 0.5, 0.4492], ["P", "1a", 0.5422, 0, 0.8229], ["P", "1a", 0.8184, 0, 0.3069], ["P", "1b", 0.0516, 0.5, 0.1258], ["P", "1b", 0.311, 0.5, 0.6452], ["O", "1a", 0.1285, 0, 0.3371], ["O", "1a", 0.2215, 0, 0.8432], ["O", "1a", 0.5893, 0, 0.6687], ["O", "1a", 0.7543, 0, 0.1531], ["O", "1b", 0.1161, 0.5, 0.2822], ["O", "1b", 0.2611, 0.5, 0.7991], ["O", "1b", 0.6254, 0.5, 0.6162], ["O", "1b", 0.7304, 0.5, 0.1112], ["O", "2c", 0.1569, 0.2934, 0.568], ["O", "2c", 0.2015, 0.2888, 0.0577], ["O", "2c", 0.6614, 0.2086, 0.3819], ["O", "2c", 0.698, 0.2099, 0.8946]], "relaxed_in": "r²SCAN", "starting_structure": "a calculated one from the Alexandria database", "slab": {"atoms": 144, "thickness_A": 29.0, "surface_cell": {"a": 7.41, "b": 7.45, "gamma": 100.8}}}, "values": {"mean_surface_energy_J_per_m2": 0.85, "ionisation_energy_eV": [9.04, 9.62], "electron_affinity_eV": [8.64, 9.22], "ionisation_energy_hse06_eV": [9.16, 10.76], "electron_affinity_hse06_eV": [7.63, 9.24], "mean_tensile_surface_stress_averaged_over_directions_N_per_m": 0.7, "outer_atoms_move_out_from_slab_middle_A": [{"O": 0.05}, {"O": 0.03}], "moment_within_spheres_of_topmost_atoms_μB": [{"Ni": 1.68}, {"Ni": 1.64}], "their_moment_within_spheres_in_the_crystal_μB": [{"Ni": 1.02}, {"Ni": 1.67}]}, "ground_state": {"method": "r²SCAN", "program": "dft", "energy_above_hull_meV_per_atom": 72, "magnetic_order": "antiferromagnetic"}, "notes_on_the_results": {"notes": ["The electron affinity lies outside the usual range, so it may be wrong.", "The slab has a gap of at most 0.2 eV. That may be because its faces have states of their own or charge passes between them, but also because its d or f electrons have filled other orbitals than in the crystal, so all its values are doubtful.", "HSE06 was run on a mesh that is coarse for a slab with no gap, so its band edges are less sure.", "HSE06 changes the step in potential across the face by 0.9 eV, far more than usual, so its band edges are less sure.", "In r²SCAN+U (U = 2.4 eV on Ni) the crystal is a metal. Here it's relaxed and cut without the U, which our slabs keep only for closed shells, or for magnets with a clear gap. The slab's d or f electrons may still have settled in other orbitals than the crystal's, which isn't checked directly.", "The remaining notes are on the crystal's structure and ground state.", "In its magnetic order, a distortion strains the crystal by up to 0.3% and shifts atoms by up to 0.07 Å, which is averaged out in the structure that is given.", "Without a U, the gap in r²SCAN of a compound with moments on an open d shell can be several times too narrow."]}, "run_times": {"this_property": ["The learned potential PET-OMat, first guess at the structure, which DFT may not use (48 atoms): 18 s on 4 vCPUs (Intel Xeon).", "The learned potential PET-OMat, screening and relaxations of candidate slabs, 5 runs: from 12 s (at most 96 atoms) to 23 min (at most 200 atoms, 10 faces) on 16 vCPUs (AMD EPYC), summing to 42 min.", "r²SCAN single point, 20 runs (spin-polarised): from 64 s (48 atoms, 4×4×4 k-mesh) to 33 min (144 atoms, 36 k-points, cell with vacuum) on 16 vCPUs, summing to 3.2 h.", "r²SCAN single point, 4 runs (spin-polarised, cell with vacuum): from 19 min (144 atoms, 64 k-points) to 76 min (240 atoms, 30 k-points) on 32 vCPUs, summing to 2.8 h.", "r²SCAN relaxation in a fixed cell, 8 runs (spin-polarised, cell with vacuum): from 4.7 min (96 atoms, 16 k-points, 4 steps) to 19 min (144 atoms, 25 k-points, 8 steps) on 16 vCPUs, summing to 82 min.", "r²SCAN relaxation in a fixed cell (240 atoms, 16 k-points, spin-polarised, cell with vacuum, 5 steps): 11 min on 32 vCPUs (AMD EPYC).", "r²SCAN single point with band energies, 3 runs (spin-polarised): from 24 s (48 atoms, 18 k-points, bands at 1 k-point) to 18 min (144 atoms, 36 k-points, bands at 14 k-points, cell with vacuum) on 16 vCPUs (AMD EPYC), summing to 20 min.", "r²SCAN single point with band energies, 2 runs (spin-polarised, cell with vacuum): 14 min (144 atoms, 64 k-points, bands at 20 k-points) and 30 min (240 atoms, 30 k-points, bands at 14 k-points) on 32 vCPUs.", "HSE06 single point with band energies (48 atoms, 18 k-points, bands at 3 k-points, spin-polarised): 2.4 min on 32 vCPUs (AMD EPYC).", "HSE06 single point, 3 runs (spin-polarised, cell with vacuum): from 11 min (144 atoms, 4 k-points) to 56 min (96 atoms, 6 k-points) on 16 vCPUs (AMD EPYC), summing to 96 min.", "Together these used 238 vCPU-hours.", "These runs were for 5 cuts of its faces together."]}}